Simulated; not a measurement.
{"formula": "Nd3CoGaS7", "space_group": "P6_3", "property": "band gap", "method": {"name": "HSE06, without phonons or spin–orbit coupling", "program": "our DFT code", "known_error": "In our tests on 44 magnetic insulators of 3d metals, HSE06 missed the measured gap, mostly an edge of absorption, by 0.7 eV on average, and was usually too wide."}, "notes": ["Whether the gap is direct is judged in the zone of the magnetic cell, which is twice as large as the crystal's primitive cell and folds its bands.", "Real 4f levels can lie within the gap, and absorb light below it.", "HSE06 can open a false gap in a magnetic chalcogenide, pnictide or intermetallic compound of V, Cr, Fe, Co or Ni that is really a metal, or make a real gap far too wide: in one of our tests three times the measured one.", "The remaining notes are on the crystal's structure and ground state.", "Nd is calculated as trivalent, with its 4f electrons held in the core, so their moment and levels are left out. Its PAW file is pslibrary's, regenerated with an added f projector that was set by agreement with VASP.", "r²SCAN can choose the wrong magnetic order, or give one to a crystal that really has none."], "caution": "The crystal's structure or ground state is in some doubt; see the notes after the results.", "values": {"band_gap_eV": 2.04, "gap_type": "direct", "least_direct_gap_eV": 2.04}, "structure": {"cell": {"a": 9.908, "c": 6.2}, "sites": [["Nd", "6c", 0.1545, 0.3762, 0], ["Co", "2a", 0, 0, 0.1854], ["Ga", "2b", "1/3", "2/3", 0.5765], ["S", "2b", "1/3", "2/3", 0.2148], ["S", "6c", 0.0972, 0.2301, 0.4192], ["S", "6c", 0.0922, 0.5697, 0.7244]], "relaxed_in": "r²SCAN", "starting_structure": "a calculated one from the Materials Project"}, "ground_state": {"method": "r²SCAN", "program": "our DFT code", "energy_above_hull_meV_per_atom": 11, "band_gap_eV": 0.8, "magnetic_order_without_4f_moments": "antiferromagnetic", "kind_of_order_is_decided_in_this_method": false}, "notes_on_the_results": {"notes": ["The remaining notes are on the crystal's structure and ground state.", "In its magnetic order, a distortion shifts atoms by up to 0.02 Å, which is averaged out in the structure that is given."]}, "run_times": {"this_property": ["Our DFT code, HSE06 single point with band energies (48 atoms, 6 k-points, bands at 6 k-points, spin-polarised): 74 min on 32 vCPUs (AMD EPYC)."]}}